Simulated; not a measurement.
{"series": "Ni(iPr-amd)2* → Ni(CH3CH(CH2)NC(CH3)NCH(CH3)CH3)(iPr-amd)* + H* (iPr-amd is N,N'-diisopropylacetamidinate, C8H17N2), on the clean faces of conductors", "what_changes": "the face", "about": "These values are gathered from the members' own records, and the series may have further members that aren't given here. A pair of members is compared in the methods that have both. The methods disagree on it if two put it in opposite orders, each by more than any stated margin, and it's otherwise too close to tell if one is within that margin. Signs are counted likewise. A percentage is null where the mean size is within the margin. Agreement between methods doesn't show that they're right.", "quantities": [{"quantity": "the reaction's energy, in eV", "methods_and_checks": ["Plane-wave PAW DFT. rev-vdW-DF2 made the structures and vibrations, from starts that learned potentials proposed, and r²SCAN+rVV10, optB88-vdW and RPBE are single points on those structures. optB88-vdW is close kin to rev-vdW-DF2, so their agreement shows little, and RPBE has no dispersion, so it binds large fragments too weakly. A star marks what is adsorbed. Each fragment is alone in its cell on a clean face, where a film that grows is crowded and rough. Energies are electronic, with no zero-point energy unless they say so. Against 9 binding energies of H, O and small molecules on Ru, Rh and Ir, derived from measurements, the mean absolute error was 0.33 eV (29% of the mean size) in rev-vdW-DF2, 0.49 (43%) in r²SCAN+rVV10, 0.33 (29%) in optB88-vdW and 0.29 (25%) in RPBE. In rev-vdW-DF2, all of them were too strong. RPBE's error is mostly that of NH₃ and two alkanes, which it binds too weakly or not at all. In rev-vdW-DF2, 7 differences between them of over 0.2 eV (0.61 on average) were 25% off, and 100% had the right sign. So rev-vdW-DF2 missed our pass mark (0.2 eV and 25%, with differences under 50% off and 85% right in sign). Trends between faces are barely tested. No measured case had a halogen, a precursor or a large ligand, or was on Mo or a compound. In all 26 whole reactions that were checked against tabulated enthalpies (of metal halides, carbonyls and RuO₄), all four methods put the way from the gaseous precursor to the film too far uphill, by a mean 1.6 to 1.9 eV a molecule (47% to 57% of the mean size). Their spread doesn't show this error, and how it's shared among the steps is unknown."], "members": [{"member": "NiAl(110)", "rev-vdW-DF2": -0.84, "r²SCAN+rVV10": -0.94, "optB88-vdW": -0.71, "RPBE": -0.17}, {"member": "NiSi(010)", "note": "Ni(CH3CH(CH2)NC(CH3)NCH(CH3)CH3)(iPr-amd)* moves distant atoms of the slab by up to 0.42 Å, so its energy may include a change of the face itself. ", "rev-vdW-DF2": -0.95, "r²SCAN+rVV10": -1.22, "optB88-vdW": -0.81}]}, {"quantity": "the barrier, as the rise from the reactants to the highest of them, the top and the products, in eV", "methods_and_checks": ["Plane-wave PAW DFT. rev-vdW-DF2 made the structures and vibrations, from starts that learned potentials proposed, and r²SCAN+rVV10, optB88-vdW and RPBE are single points on those structures. optB88-vdW is close kin to rev-vdW-DF2, so their agreement shows little, and RPBE has no dispersion, so it binds large fragments too weakly. A star marks what is adsorbed. Each fragment is alone in its cell on a clean face, where a film that grows is crowded and rough. Energies are electronic, with no zero-point energy unless they say so. Against 15 barriers of small molecules on Ru, Rh, Ir and NiAl, derived from measurements (three are those of functionals that match molecular beams, one of them RPBE), the mean absolute error was 0.41 eV (46% of the mean size) in rev-vdW-DF2, 0.50 (55%) in r²SCAN+rVV10, 0.35 (39%) in optB88-vdW and 0.16 (18%) in RPBE. On average rev-vdW-DF2 put the 7 from the gas 0.56 eV (77%) too low, the 5 splittings on the surface 0.29 eV (31%) too low and the 3 recombinations 0.28 eV (22%) too high. In rev-vdW-DF2, 29 differences between them of over 0.2 eV (0.87 on average) were 58% off, and 86% had the right sign. So rev-vdW-DF2 missed our pass mark (0.2 eV and 25%, with differences under 50% off and 85% right in sign). RPBE met it. Trends between faces are barely tested. No measured case had a halogen, a precursor or a large ligand, or was on Mo or a silicide. In all 26 whole reactions that were checked against tabulated enthalpies (of metal halides, carbonyls and RuO₄), all four methods put the way from the gaseous precursor to the film too far uphill, by a mean 1.6 to 1.9 eV a molecule (47% to 57% of the mean size). Their spread doesn't show this error, and how it's shared among the steps is unknown."], "members": [{"member": "NiAl(110)", "rev-vdW-DF2": 0.97, "r²SCAN+rVV10": 0.77, "optB88-vdW": 1.09, "RPBE": 1.24}, {"member": "NiSi(010)", "note": "Ni(CH3CH(CH2)NC(CH3)NCH(CH3)CH3)(iPr-amd)* moves distant atoms of the slab by up to 0.42 Å, so its energy may include a change of the face itself. ", "rev-vdW-DF2": 0.97, "r²SCAN+rVV10": 0.93, "optB88-vdW": 1.21}]}]}